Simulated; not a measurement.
{"formula": "TeO3", "space_group": "R-3c", "property": "orbital make-up of the electronic states", "method": {"name": "r²SCAN, with Löwdin's projections of the states", "program": "our DFT code", "known_error": "In our tests on 61 crystals, our DFT code and VASP agreed within 0.05 eV on a centre and 1 point on a share nine times in ten, but another choice of orbitals often changes a share by 10 to 60% of itself, and typically moves a centre by 0.1 eV, or by 0.3 for an early metal's d and 0.7 for a metal's p."}, "notes": ["Our DFT code projects the states on free atoms' orbitals, made orthogonal by Löwdin's method, and our own script averages over energy, so counts and shares are approximate.", "A shell's centre is the mean energy of the middle 80% of its filled states, over all its element's atoms, and its marks are the means around their 10% and 90% points. Its count includes its share of the bonds, so a formally empty shell has one too.", "What a shell has below the lowest energy that is counted, as in the 2s bands of N, O and F, is left out, so its count can be short.", "Energies are from the valence-band top, and states are counted down to −12 eV, or −17 for Te 5s. A shell may have gaps between its marks, so its centre is a mean and needn't be a level. Weight in a distant band can pull a mark far out, and the centre too.", "The shares of the highest filled and the lowest empty state are means over any states that are degenerate with them. Those within 0.3 eV can differ, since a flatter band nearby can outweigh that state.", "The rest of the states lies in shells that aren't named, such as most elements' outer s, or in no orbital, as between the atoms.", "These states are calculated without spin–orbit coupling, which would split Te 5p.", "The remaining notes are on the crystal's structure and ground state.", "The gap in r²SCAN is typically 20 to 30% too narrow, by our tests."], "structure": {"cell": {"a": 4.945, "c": 13.079}, "sites": [["Te", "6b", 0, 0, 0], ["O", "18e", 0.3644, 0, 0.25]], "relaxed_in": "r²SCAN", "starting_structure": "a measured one from the Crystallography Open Database"}, "values": {"filled_shells": {"Te 5s": {"electrons_per_atom": 0.7, "centre_eV": -10.07, "lower_mark_eV": -12.3, "upper_mark_eV": -4.9}, "Te 5p": {"electrons_per_atom": 1.2, "centre_eV": -5.99, "lower_mark_eV": -9.1, "upper_mark_eV": -2.7}, "O 2p": {"electrons_per_atom": 5.0, "centre_eV": -2.3, "lower_mark_eV": -6.9, "upper_mark_eV": -0.4}}, "shares_within_0.3_eV_of_the_valence_band_top_percent": {"O 2p": 98, "the rest": 1}, "shares_within_0.3_eV_of_the_conduction_band_bottom_percent": {"O 2p": 57, "Te 5s": 32, "Te 5p": 1, "the rest": 10}, "shares_of_the_highest_filled_state_percent": {"O 2p": 99, "the rest": 1}, "shares_of_the_lowest_empty_state_percent": {"O 2p": 57, "Te 5s": 33, "the rest": 10}}, "ground_state": {"method": "r²SCAN", "program": "our DFT code", "energy_above_hull_meV_per_atom": 0, "magnetic_order": "none"}, "run_times": {"this_property": ["Our DFT code, r²SCAN single point with density of states (8 atoms, 6×6×6 k-mesh, 14×14×14 k-mesh for the density of states): 4 s on 16 vCPUs (AMD EPYC)."]}}